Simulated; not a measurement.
{"formula": "K2LiInMo3O12", "space_group": "P2_1", "property": "electric field gradients and quadrupole couplings", "method": {"name": "r²SCAN", "program": "dft", "known_error": "In our tests on 74 crystals, 83 quadrupole couplings of various elements lay typically 10% from the measured ones, and within 25% four times in five, though small ones can be far off."}, "notes": ["The gradients are for atoms at rest. Vzz is the tensor's principal value of largest size. A coupling is the size of eQVzz/h, for the isotope's tabulated quadrupole moment Q (Stone, IAEA, INDC(NDS)-0833, 2021). A site's number counts its element's sites in the structure's order.", "Spin–orbit coupling is left out, which can move the gradients at and beside In. In our tests it moved some heavy elements' by next to nothing, and Bi's in Bi₂Se₃ by over half.", "The remaining notes are on the crystal's structure and ground state.", "In a wide-gap oxide of Ti, V, Nb, Ta, Mo or W, the gap in r²SCAN is typically 0 to 15% below the measured edge of absorption, by our tests."], "caution": "Some of these results are doubtful; see the notes after them.", "structure": {"cell": {"a": 7.009, "b": 9.278, "c": 10.191, "beta": 107.4}, "sites": [["K", "2a", 0.0941, -0.0567, 0.0927], ["K", "2a", 0.3351, 0.5, 0.7068], ["Li", "2a", 0.4546, 0.1503, 0.6298], ["In", "2a", 0.2238, 0.9072, 0.7604], ["Mo", "2a", 0.0709, 0.7145, 0.4256], ["Mo", "2a", 0.3021, 0.3285, 0.3119], ["Mo", "2a", 0.4513, 0.2176, 0.9545], ["O", "2a", 0.0322, 0.8749, 0.3343], ["O", "2a", 0.0633, 0.3974, 0.2095], ["O", "2a", 0.122, 0.7469, 0.6059], ["O", "2a", 0.1438, 0.0987, 0.6378], ["O", "2a", 0.2824, 0.6276, 0.4078], ["O", "2a", 0.2808, 0.3505, 0.9596], ["O", "2a", 0.3221, 0.3071, 0.4861], ["O", "2a", 0.3355, 0.727, 0.8946], ["O", "2a", 0.3331, 0.0432, 0.9399], ["O", "2a", 0.3293, 0.1594, 0.247], ["O", "2a", 0.4671, 0.7546, 0.1888], ["O", "2a", 0.4926, 0.9372, 0.7049]], "relaxed_in": "r²SCAN", "starting_structure": "a measured one from the Crystallography Open Database"}, "values": {"sites": {"K1": {"Vzz_1e21_V_per_m2": 3.22, "asymmetry": 0.46, "isotope": "39K", "quadrupole_coupling_size_MHz": 4.69, "highest_NQR_line_MHz": 2.42}, "K2": {"Vzz_1e21_V_per_m2": 1.74, "asymmetry": 0.61, "isotope": "39K", "quadrupole_coupling_size_MHz": 2.54, "highest_NQR_line_MHz": 1.35}, "Li": {"Vzz_1e21_V_per_m2": 0.082, "asymmetry": 0.77, "isotope": "7Li", "quadrupole_coupling_size_MHz": 0.079, "highest_NQR_line_MHz": 0.043}, "In": {"Vzz_1e21_V_per_m2": 2.27, "asymmetry": 0.69, "Vzz_axis": "at 50° to its shortest bond (to O)", "isotope": "115In", "quadrupole_coupling_size_MHz": 42.4, "highest_NQR_line_MHz": 6.78}, "Mo1": {"Vzz_1e21_V_per_m2": 4.3, "asymmetry": 0.58, "isotope": "95Mo", "quadrupole_coupling_size_MHz": 2.29, "highest_NQR_line_MHz": 0.649}, "Mo2": {"Vzz_1e21_V_per_m2": 5.28, "asymmetry": 0.93, "isotope": "95Mo", "quadrupole_coupling_size_MHz": 2.81, "highest_NQR_line_MHz": 0.751}, "Mo3": {"Vzz_1e21_V_per_m2": -3.17, "asymmetry": 0.88, "isotope": "95Mo", "quadrupole_coupling_size_MHz": 1.68, "highest_NQR_line_MHz": 0.454}, "O1": {"Vzz_1e21_V_per_m2": -1.17, "asymmetry": 0.6, "isotope": "17O", "quadrupole_coupling_size_MHz": 0.727, "highest_NQR_line_MHz": 0.206}, "O2": {"Vzz_1e21_V_per_m2": 4.66, "asymmetry": 0.57, "isotope": "17O", "quadrupole_coupling_size_MHz": 2.88, "highest_NQR_line_MHz": 0.819}, "O3": {"Vzz_1e21_V_per_m2": 4.6, "asymmetry": 0.48, "isotope": "17O", "quadrupole_coupling_size_MHz": 2.85, "highest_NQR_line_MHz": 0.82}, "O4": {"Vzz_1e21_V_per_m2": 4.38, "asymmetry": 0.4, "isotope": "17O", "quadrupole_coupling_size_MHz": 2.71, "highest_NQR_line_MHz": 0.79}, "O5": {"Vzz_1e21_V_per_m2": -1.74, "asymmetry": 0.75, "isotope": "17O", "quadrupole_coupling_size_MHz": 1.08, "highest_NQR_line_MHz": 0.298}, "O6": {"Vzz_1e21_V_per_m2": -1.01, "asymmetry": 0.78, "isotope": "17O", "quadrupole_coupling_size_MHz": 0.628, "highest_NQR_line_MHz": 0.172}, "O7": {"Vzz_1e21_V_per_m2": -1.82, "asymmetry": 0.97, "isotope": "17O", "quadrupole_coupling_size_MHz": 1.13, "highest_NQR_line_MHz": 0.3}, "O8": {"Vzz_1e21_V_per_m2": 3.81, "asymmetry": 0.57, "isotope": "17O", "quadrupole_coupling_size_MHz": 2.36, "highest_NQR_line_MHz": 0.67}, "O9": {"Vzz_1e21_V_per_m2": 4.17, "asymmetry": 0.76, "isotope": "17O", "quadrupole_coupling_size_MHz": 2.58, "highest_NQR_line_MHz": 0.711}, "O10": {"Vzz_1e21_V_per_m2": -1.67, "asymmetry": 0.4, "isotope": "17O", "quadrupole_coupling_size_MHz": 1.04, "highest_NQR_line_MHz": 0.302}, "O11": {"Vzz_1e21_V_per_m2": -1.91, "asymmetry": 0.61, "isotope": "17O", "quadrupole_coupling_size_MHz": 1.18, "highest_NQR_line_MHz": 0.333}, "O12": {"Vzz_1e21_V_per_m2": 4.74, "asymmetry": 0.36, "isotope": "17O", "quadrupole_coupling_size_MHz": 2.93, "highest_NQR_line_MHz": 0.859}}}, "ground_state": {"method": "r²SCAN", "program": "dft", "energy_above_hull_meV_per_atom": 0, "magnetic_order": "none"}, "notes_on_the_results": {"notes": ["By Löwdin's projections, In's p orbital along the axis of Vzz holds 0.39 electrons, and the two across it 0.40 each on average. These counts move charge from anions to cations, so they compare only between sites with like neighbours, and to about 0.03 electron. In our tests an imbalance of under 0.2 electron followed the gradient poorly.", "Where the asymmetry is near 1, Vzz's sign and axis say little.", "The remaining notes are on the crystal's structure and ground state.", "The crystal's relaxation moved far from the starting structure."]}, "run_times": {"this_property": ["r²SCAN single point with electric field gradients (38 atoms, 60 k-points): 35 s on 16 vCPUs (AMD EPYC).", "r²SCAN single point (38 atoms, 60 k-points): 58 s on 16 vCPUs (AMD EPYC).", "Together these used 25 vCPU-minutes."]}}